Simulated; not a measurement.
{"formula": "CsNH2SO3", "space_group": "P2_1/c", "property": "infrared spectrum", "method": {"name": "r²SCAN, from the harmonic vibrations at Γ and the Born charges", "program": "dft", "known_error": "In our tests of r²SCAN on 200 measured infrared and Raman lines of 41 crystals, half of the frequencies were within 1.6% and nine in ten within 7%, soft ones worst, but no intensity was compared with a measurement."}, "notes": ["By symmetry, the optical modes are 24Ag + 24Bg, seen in Raman spectra alone; and 23Au + 22Bu, seen in infrared spectra alone.", "Only a few kinds of bond are examined in naming a mode's motion, so it may also stretch others.", "The lines are at their harmonic, transverse frequencies. Stability away from Γ wasn't calculated. Intensities are areas, averaged over directions and for a mole of the formula as it's written. A relative one has the largest as 100, and is null where symmetry forbids the line. Brackets give the direction of the field that is absorbed. Only the main shares of the kinetic energy are given.", "Harmonic stretches of bonds to H lie several per cent above the real ones.", "The remaining notes are on the crystal's structure and ground state.", "The gap in r²SCAN is typically 20 to 30% too narrow, by our tests."], "caution": "Some of these results are doubtful; see the notes after them.", "values": {"infrared_active_lines": 45, "strongest_line_cm-1": 1243, "its_intensity_km_per_mol": 461, "total_intensity_km_per_mol": 3747, "highest_polar_longitudinal_frequency_cm-1": 3443, "lines": [{"frequency_cm-1": 41, "symmetry": "Ag", "relative_intensity": null, "raman_active": true, "kinetic_energy": "Cs 90%"}, {"frequency_cm-1": 44, "symmetry": "Au (∥ b)", "relative_intensity": 0, "raman_active": false, "kinetic_energy": "Cs 80%"}, {"frequency_cm-1": 44, "symmetry": "Bu (⊥ b)", "relative_intensity": 0, "raman_active": false, "kinetic_energy": "Cs 71%, O 17%"}, {"frequency_cm-1": 45, "symmetry": "Bg", "relative_intensity": null, "raman_active": true, "kinetic_energy": "Cs 77%"}, {"frequency_cm-1": 48, "symmetry": "Bg", "relative_intensity": null, "raman_active": true, "kinetic_energy": "Cs 78%"}, {"frequency_cm-1": 48, "symmetry": "Ag", "relative_intensity": null, "raman_active": true, "kinetic_energy": "Cs 69%, O 20%"}, {"frequency_cm-1": 58, "symmetry": "Au (∥ b)", "relative_intensity": 0, "raman_active": false, "kinetic_energy": "Cs 90%"}, {"frequency_cm-1": 60, "symmetry": "Ag", "relative_intensity": null, "raman_active": true, "kinetic_energy": "Cs 88%"}, {"frequency_cm-1": 63, "symmetry": "Bg", "relative_intensity": null, "raman_active": true, "kinetic_energy": "Cs 90%"}, {"frequency_cm-1": 68, "symmetry": "Bu (⊥ b)", "relative_intensity": 6, "raman_active": false, "kinetic_energy": "Cs 41%, O 30%, S 18%"}, {"frequency_cm-1": 73, "symmetry": "Ag", "relative_intensity": null, "raman_active": true, "kinetic_energy": "O 51%, S 26%", "motion": "shifts NH₂SO₃ groups"}, {"frequency_cm-1": 76, "symmetry": "Au (∥ b)", "relative_intensity": 0, "raman_active": false, "kinetic_energy": "O 53%, Cs 18%, S 16%"}, {"frequency_cm-1": 82, "symmetry": "Bu (⊥ b)", "relative_intensity": 6, "raman_active": false, "kinetic_energy": "O 50%, Cs 29%"}, {"frequency_cm-1": 83, "symmetry": "Bg", "relative_intensity": null, "raman_active": true, "kinetic_energy": "O 53%, Cs 21%"}, {"frequency_cm-1": 84, "symmetry": "Ag", "relative_intensity": null, "raman_active": true, "kinetic_energy": "O 56%, Cs 25%"}, {"frequency_cm-1": 88, "symmetry": "Au (∥ b)", "relative_intensity": 6, "raman_active": false, "kinetic_energy": "O 45%, Cs 32%, S 19%", "motion": "shifts NH₂SO₃ groups"}, {"frequency_cm-1": 92, "symmetry": "Bg", "relative_intensity": null, "raman_active": true, "kinetic_energy": "O 69%, S 18%"}, {"frequency_cm-1": 95, "symmetry": "Bu (⊥ b)", "relative_intensity": 0, "raman_active": false, "kinetic_energy": "O 46%, Cs 26%, S 22%", "motion": "shifts NH₂SO₃ groups"}, {"frequency_cm-1": 97, "symmetry": "Au (∥ b)", "relative_intensity": 2, "raman_active": false, "kinetic_energy": "O 66%"}, {"frequency_cm-1": 104, "symmetry": "Ag", "relative_intensity": null, "raman_active": true, "kinetic_energy": "O 78%", "motion": "turns NH₂SO₃ groups"}, {"frequency_cm-1": 106, "symmetry": "Bg", "relative_intensity": null, "raman_active": true, "kinetic_energy": "O 86%", "motion": "turns NH₂SO₃ groups"}, {"frequency_cm-1": 106, "symmetry": "Bu (⊥ b)", "relative_intensity": 5, "raman_active": false, "kinetic_energy": "O 78%", "motion": "turns NH₂SO₃ groups"}, {"frequency_cm-1": 112, "symmetry": "Bg", "relative_intensity": null, "raman_active": true, "kinetic_energy": "O 56%, S 16%, N 15%"}, {"frequency_cm-1": 115, "symmetry": "Ag", "relative_intensity": null, "raman_active": true, "kinetic_energy": "O 74%, S 18%"}, {"frequency_cm-1": 116, "symmetry": "Au (∥ b)", "relative_intensity": 0, "raman_active": false, "kinetic_energy": "O 69%, N 18%", "motion": "turns NH₂SO₃ groups"}, {"frequency_cm-1": 123, "symmetry": "Au (∥ b)", "relative_intensity": 0, "raman_active": false, "kinetic_energy": "O 51%, N 22%, S 18%"}, {"frequency_cm-1": 127, "symmetry": "Bg", "relative_intensity": null, "raman_active": true, "kinetic_energy": "O 40%, N 33%, S 16%"}, {"frequency_cm-1": 132, "symmetry": "Ag", "relative_intensity": null, "raman_active": true, "kinetic_energy": "N 43%, O 32%, S 17%"}, {"frequency_cm-1": 138, "symmetry": "Au (∥ b)", "relative_intensity": 2, "raman_active": false, "kinetic_energy": "O 51%, N 35%", "motion": "turns NH₂SO₃ groups"}, {"frequency_cm-1": 149, "symmetry": "Bu (⊥ b)", "relative_intensity": 2, "raman_active": false, "kinetic_energy": "O 65%, N 25%", "motion": "turns NH₂SO₃ groups"}, {"frequency_cm-1": 166, "symmetry": "Ag", "relative_intensity": null, "raman_active": true, "kinetic_energy": "O 48%, N 43%", "motion": "turns NH₂SO₃ groups"}, {"frequency_cm-1": 167, "symmetry": "Bg", "relative_intensity": null, "raman_active": true, "kinetic_energy": "O 43%, N 37%, S 15%"}, {"frequency_cm-1": 175, "symmetry": "Bu (⊥ b)", "relative_intensity": 3, "raman_active": false, "kinetic_energy": "O 50%, N 42%", "motion": "turns NH₂SO₃ groups"}, {"frequency_cm-1": 388, "symmetry": "Ag", "relative_intensity": null, "raman_active": true, "kinetic_energy": "O 64%, N 25%", "motion": "bends NH₂SO₃ groups"}, {"frequency_cm-1": 390, "symmetry": "Bu (⊥ b)", "relative_intensity": 0, "raman_active": false, "kinetic_energy": "O 58%, N 28%", "motion": "bends NH₂SO₃ groups"}, {"frequency_cm-1": 393, "symmetry": "Bg", "relative_intensity": null, "raman_active": true, "kinetic_energy": "O 64%, N 26%", "motion": "bends NH₂SO₃ groups"}, {"frequency_cm-1": 399, "symmetry": "Au (∥ b)", "relative_intensity": 4, "raman_active": false, "kinetic_energy": "O 52%, H 25%, N 23%", "motion": "bends NH₂SO₃ groups"}, {"frequency_cm-1": 402, "symmetry": "Bg", "relative_intensity": null, "raman_active": true, "kinetic_energy": "O 45%, N 27%, H 26%", "motion": "bends NH₂SO₃ groups"}, {"frequency_cm-1": 403, "symmetry": "Ag", "relative_intensity": null, "raman_active": true, "kinetic_energy": "O 51%, N 28%, H 19%", "motion": "bends NH₂SO₃ groups"}, {"frequency_cm-1": 403, "symmetry": "Bu (⊥ b)", "relative_intensity": 8, "raman_active": false, "kinetic_energy": "O 54%, N 26%, H 19%", "motion": "bends NH₂SO₃ groups"}, {"frequency_cm-1": 405, "symmetry": "Au (∥ b)", "relative_intensity": 0, "raman_active": false, "kinetic_energy": "O 61%, N 27%", "motion": "bends NH₂SO₃ groups"}, {"frequency_cm-1": 535, "symmetry": "Ag", "relative_intensity": null, "raman_active": true, "kinetic_energy": "O 60%, H 26%", "motion": "bends NH₂SO₃ groups"}, {"frequency_cm-1": 539, "symmetry": "Au (∥ b)", "relative_intensity": 3, "raman_active": false, "kinetic_energy": "O 56%, S 18%, H 18%", "motion": "bends NH₂SO₃ groups"}, {"frequency_cm-1": 540, "symmetry": "Bg", "relative_intensity": null, "raman_active": true, "kinetic_energy": "O 69%, H 16%", "motion": "bends NH₂SO₃ groups"}, {"frequency_cm-1": 541, "symmetry": "Bu (⊥ b)", "relative_intensity": 10, "raman_active": false, "kinetic_energy": "H 44%, O 39%", "motion": "bends NH₂SO₃ groups"}, {"frequency_cm-1": 550, "symmetry": "Bu (⊥ b)", "relative_intensity": 2, "raman_active": false, "kinetic_energy": "O 65%, S 18%", "motion": "bends NH₂SO₃ groups"}, {"frequency_cm-1": 550, "symmetry": "Bg", "relative_intensity": null, "raman_active": true, "kinetic_energy": "H 41%, O 37%", "motion": "bends NH₂SO₃ groups"}, {"frequency_cm-1": 554, "symmetry": "Au (∥ b)", "relative_intensity": 0, "raman_active": false, "kinetic_energy": "O 66%, S 17%", "motion": "bends NH₂SO₃ groups"}, {"frequency_cm-1": 560, "symmetry": "Ag", "relative_intensity": null, "raman_active": true, "kinetic_energy": "O 53%, N 18%, S 17%", "motion": "bends NH₂SO₃ groups"}, {"frequency_cm-1": 560, "symmetry": "Bg", "relative_intensity": null, "raman_active": true, "kinetic_energy": "O 39%, H 31%, N 16%", "motion": "bends NH₂SO₃ groups"}, {"frequency_cm-1": 561, "symmetry": "Bu (⊥ b)", "relative_intensity": 22, "raman_active": false, "kinetic_energy": "O 50%, N 19%, S 16%", "motion": "bends NH₂SO₃ groups"}, {"frequency_cm-1": 570, "symmetry": "Ag", "relative_intensity": null, "raman_active": true, "kinetic_energy": "O 57%, H 19%, S 16%", "motion": "bends NH₂SO₃ groups"}, {"frequency_cm-1": 576, "symmetry": "Au (∥ b)", "relative_intensity": 2, "raman_active": false, "kinetic_energy": "O 48%, N 25%", "motion": "bends NH₂SO₃ groups"}, {"frequency_cm-1": 579, "symmetry": "Ag", "relative_intensity": null, "raman_active": true, "kinetic_energy": "H 44%, O 31%", "motion": "bends NH₂SO₃ groups"}, {"frequency_cm-1": 583, "symmetry": "Bg", "relative_intensity": null, "raman_active": true, "kinetic_energy": "O 59%, N 19%, S 17%", "motion": "bends NH₂SO₃ groups"}, {"frequency_cm-1": 583, "symmetry": "Bu (⊥ b)", "relative_intensity": 1, "raman_active": false, "kinetic_energy": "O 46%, H 24%", "motion": "bends NH₂SO₃ groups"}, {"frequency_cm-1": 592, "symmetry": "Au (∥ b)", "relative_intensity": 5, "raman_active": false, "kinetic_energy": "H 52%, O 31%", "motion": "bends NH₂SO₃ groups"}, {"frequency_cm-1": 784, "symmetry": "Ag", "relative_intensity": null, "raman_active": true, "kinetic_energy": "N 53%, S 28%", "motion": "stretches N–S"}, {"frequency_cm-1": 799, "symmetry": "Bu (⊥ b)", "relative_intensity": 39, "raman_active": false, "kinetic_energy": "N 52%, S 30%", "motion": "stretches N–S"}, {"frequency_cm-1": 799, "symmetry": "Bg", "relative_intensity": null, "raman_active": true, "kinetic_energy": "N 50%, S 29%", "motion": "stretches N–S"}, {"frequency_cm-1": 800, "symmetry": "Au (∥ b)", "relative_intensity": 29, "raman_active": false, "kinetic_energy": "N 48%, S 28%, O 15%", "motion": "stretches N–S"}, {"frequency_cm-1": 945, "symmetry": "Ag", "relative_intensity": null, "raman_active": true, "kinetic_energy": "H 73%", "motion": "bends NH₂SO₃ groups"}, {"frequency_cm-1": 948, "symmetry": "Au (∥ b)", "relative_intensity": 6, "raman_active": false, "kinetic_energy": "H 72%", "motion": "bends NH₂SO₃ groups"}, {"frequency_cm-1": 968, "symmetry": "Bu (⊥ b)", "relative_intensity": 17, "raman_active": false, "kinetic_energy": "H 76%", "motion": "bends NH₂SO₃ groups"}, {"frequency_cm-1": 974, "symmetry": "Bg", "relative_intensity": null, "raman_active": true, "kinetic_energy": "H 77%", "motion": "bends NH₂SO₃ groups"}, {"frequency_cm-1": 1032, "symmetry": "Ag", "relative_intensity": null, "raman_active": true, "kinetic_energy": "O 77%, S 18%", "motion": "stretches S–O symmetrically"}, {"frequency_cm-1": 1038, "symmetry": "Bu (⊥ b)", "relative_intensity": 39, "raman_active": false, "kinetic_energy": "O 77%, S 19%", "motion": "stretches S–O symmetrically"}, {"frequency_cm-1": 1046, "symmetry": "Bg", "relative_intensity": null, "raman_active": true, "kinetic_energy": "O 77%, S 20%", "motion": "stretches S–O symmetrically"}, {"frequency_cm-1": 1055, "symmetry": "Au (∥ b)", "relative_intensity": 21, "raman_active": false, "kinetic_energy": "O 74%, S 22%", "motion": "stretches S–O symmetrically"}, {"frequency_cm-1": 1135, "symmetry": "Bg", "relative_intensity": null, "raman_active": true, "kinetic_energy": "H 52%, O 31%", "motion": "bends NH₂SO₃ groups"}, {"frequency_cm-1": 1140, "symmetry": "Bu (⊥ b)", "relative_intensity": 42, "raman_active": false, "kinetic_energy": "H 58%, O 27%", "motion": "bends NH₂SO₃ groups"}, {"frequency_cm-1": 1142, "symmetry": "Au (∥ b)", "relative_intensity": 45, "raman_active": false, "kinetic_energy": "H 52%, O 32%", "motion": "bends NH₂SO₃ groups"}, {"frequency_cm-1": 1147, "symmetry": "Ag", "relative_intensity": null, "raman_active": true, "kinetic_energy": "H 47%, O 35%"}, {"frequency_cm-1": 1175, "symmetry": "Ag", "relative_intensity": null, "raman_active": true, "kinetic_energy": "O 50%, S 40%", "motion": "stretches S–O antisymmetrically"}, {"frequency_cm-1": 1180, "symmetry": "Au (∥ b)", "relative_intensity": 43, "raman_active": false, "kinetic_energy": "O 53%, S 42%", "motion": "stretches S–O antisymmetrically"}, {"frequency_cm-1": 1182, "symmetry": "Bu (⊥ b)", "relative_intensity": 45, "raman_active": false, "kinetic_energy": "O 52%, S 41%", "motion": "stretches S–O antisymmetrically"}, {"frequency_cm-1": 1183, "symmetry": "Bg", "relative_intensity": null, "raman_active": true, "kinetic_energy": "O 52%, S 40%", "motion": "stretches S–O antisymmetrically"}, {"frequency_cm-1": 1243, "symmetry": "Bu (⊥ b)", "relative_intensity": 100, "raman_active": false, "kinetic_energy": "S 39%, O 33%, H 25%", "motion": "stretches S–O antisymmetrically"}, {"frequency_cm-1": 1253, "symmetry": "Au (∥ b)", "relative_intensity": 44, "raman_active": false, "kinetic_energy": "S 36%, H 32%, O 27%", "motion": "stretches S–O antisymmetrically"}, {"frequency_cm-1": 1254, "symmetry": "Ag", "relative_intensity": null, "raman_active": true, "kinetic_energy": "S 37%, H 30%, O 29%", "motion": "stretches S–O antisymmetrically"}, {"frequency_cm-1": 1268, "symmetry": "Bg", "relative_intensity": null, "raman_active": true, "kinetic_energy": "S 38%, O 30%, H 28%", "motion": "stretches S–O antisymmetrically"}, {"frequency_cm-1": 1625, "symmetry": "Au (∥ b)", "relative_intensity": 0, "raman_active": false, "kinetic_energy": "H 92%", "motion": "bends NH₂SO₃ groups"}, {"frequency_cm-1": 1626, "symmetry": "Bu (⊥ b)", "relative_intensity": 14, "raman_active": false, "kinetic_energy": "H 92%", "motion": "bends NH₂SO₃ groups"}, {"frequency_cm-1": 1630, "symmetry": "Ag", "relative_intensity": null, "raman_active": true, "kinetic_energy": "H 92%", "motion": "bends NH₂SO₃ groups"}, {"frequency_cm-1": 1638, "symmetry": "Bg", "relative_intensity": null, "raman_active": true, "kinetic_energy": "H 92%", "motion": "bends NH₂SO₃ groups"}, {"frequency_cm-1": 3324, "symmetry": "Ag", "relative_intensity": null, "raman_active": true, "kinetic_energy": "H 95%", "motion": "stretches N–H symmetrically"}, {"frequency_cm-1": 3325, "symmetry": "Bu (⊥ b)", "relative_intensity": 99, "raman_active": false, "kinetic_energy": "H 95%", "motion": "stretches N–H symmetrically"}, {"frequency_cm-1": 3339, "symmetry": "Bg", "relative_intensity": null, "raman_active": true, "kinetic_energy": "H 96%", "motion": "stretches N–H symmetrically"}, {"frequency_cm-1": 3346, "symmetry": "Au (∥ b)", "relative_intensity": 8, "raman_active": false, "kinetic_energy": "H 95%", "motion": "stretches N–H symmetrically"}, {"frequency_cm-1": 3421, "symmetry": "Ag", "relative_intensity": null, "raman_active": true, "kinetic_energy": "H 92%", "motion": "stretches N–H antisymmetrically"}, {"frequency_cm-1": 3421, "symmetry": "Au (∥ b)", "relative_intensity": 33, "raman_active": false, "kinetic_energy": "H 92%", "motion": "stretches N–H antisymmetrically"}, {"frequency_cm-1": 3426, "symmetry": "Bg", "relative_intensity": null, "raman_active": true, "kinetic_energy": "H 91%", "motion": "stretches N–H antisymmetrically"}, {"frequency_cm-1": 3430, "symmetry": "Bu (⊥ b)", "relative_intensity": 98, "raman_active": false, "kinetic_energy": "H 92%", "motion": "stretches N–H antisymmetrically"}]}, "structure": {"cell": {"a": 8.231, "b": 7.61, "c": 8.431, "beta": 116.14}, "sites": [["Cs", "4e", 0.1846, 0.1449, 0.4433], ["N", "4e", 0.3573, 0.5325, 0.6443], ["H", "4e", 0.3663, 0.6084, 0.7481], ["H", "4e", 0.4841, 0.0104, 0.1693], ["S", "4e", 0.277, 0.6509, 0.4605], ["O", "4e", 0.105, 0.7209, 0.4431], ["O", "4e", 0.2581, 0.525, 0.3218], ["O", "4e", 0.4064, 0.7089, 0.9764]], "relaxed_in": "r²SCAN", "starting_structure": "a measured one from the Crystallography Open Database"}, "ground_state": {"method": "r²SCAN", "program": "dft", "energy_above_hull_meV_per_atom": 60, "magnetic_order": "none"}, "notes_on_the_results": {"notes": ["The second strongest line, at 3325 cm⁻¹, is 99% as strong as the strongest, so a small error could make them change places.", "The Born charges, as means over directions and each element's atoms, are 1.37 for Cs, −1.12 for N, 0.40 for H, 3.13 for S and −1.39 for O. A line's dipole needn't follow from the mean Born charges, since their principal values run from −1.60 to −0.78 for N, from 0.15 to 0.86 for H and from −2.26 to −0.90 for O.", "The remaining notes are on the crystal's structure and ground state.", "Learned potentials relaxed some other structures of this formula and put them higher, and DFT didn't calculate them, so one may still be lower."]}, "run_times": {"this_property": ["r²SCAN DFPT Γ-point phonons, permittivity and Born charges with their ground state (32 atoms, 3×3×3 k-mesh, further k-points of its own for the field's response): 76 s on 16 vCPUs (AMD EPYC)."]}}